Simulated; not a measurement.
{"formula": "Sc8RuSn2", "space_group": "Immm", "property": "Mössbauer parameters", "of": {"nucleus": "119Sn"}, "method": {"name": "r²SCAN", "program": "dft", "known_error": "In our tests its isomer shifts missed 27 measured ones by 0.12 mm/s on average, and its splittings were typically a quarter off, and too large for tin(II)."}, "notes": ["The parameters are for atoms at rest. Velocities are for the γ ray of 23.87 keV. The splitting has the sign of eQVzz, for the excited level's tabulated quadrupole moment Q of −132 mb (Stone, IAEA, INDC(NDS)-0833, 2021).", "The hyperfine field rests on the calculated magnetic order, leaves out its orbital and dipolar parts, and isn't given as a value. At Sb in Pd₂MnSb it was 15% too large (Phys. Rev. C 13, OSTI 7362589).", "The isomer shift is against CaSnO₃ or SnO₂, from the density at the nucleus by a straight line that is fitted to the measured shifts of 27 sites. How well it ranks similar crystals hasn't been tested.", "Spin–orbit coupling is left out, which can move the gradients at and beside Sn. In our tests it moved some heavy elements' by next to nothing, and Bi's in Bi₂Se₃ by over half.", "The gradients are those of the magnetic state, whose order, uneven filling of the orbitals or slight distortion can give a site a gradient or an asymmetry that the structure's symmetry forbids.", "The remaining notes are on the crystal's structure and ground state.", "r²SCAN can give a metal moments that are too large, or that the real one lacks, and can choose the wrong order."], "structure": {"cell": {"a": 5.081, "b": 6.543, "c": 14.74}, "sites": [["Sc", "4g", 0, 0.2468, 0], ["Sc", "4i", 0, 0, 0.1858], ["Sc", "8l", 0, 0.2416, 0.3714], ["Ru", "2b", 0, 0.5, 0.5], ["Sn", "4j", 0.5, 0, 0.3143]], "relaxed_in": "r²SCAN", "starting_structure": "a calculated one from the Alexandria database"}, "values": {"sites": {"Sn": {"isomer_shift_mm_per_s": 1.56, "quadrupole_splitting_mm_per_s": 0.31, "Vzz_1e21_V_per_m2": -3.58, "asymmetry": 0.53, "Vzz_axis": "along a", "contact_hyperfine_field_T": null}}}, "ground_state": {"method": "r²SCAN", "program": "dft", "energy_above_hull_meV_per_atom": 41, "magnetic_order": "ferromagnetic"}, "notes_on_the_results": {"notes": ["At Sn the calculation gives a contact hyperfine field of −25.9 T, counted as positive along the crystal's net spin moment.", "By Löwdin's projections, Sn's valence shell holds 1.41 s and 3.58 p electrons, of which the p orbital along the axis of Vzz holds 1.22 electrons, and the two across it 1.18 each on average. These counts move charge from anions to cations, so they compare only between sites with like neighbours, and to about 0.03 electron. In our tests an imbalance of under 0.2 electron followed the gradient poorly. In a few test crystals an s electron was worth about +3.6 mm/s of shift, and a p electron −0.4."]}, "run_times": {"this_property": ["r²SCAN single point with electric field gradients, 2 runs (11 atoms, spin-polarised): 25 s (432 k-points) and 70 s (960 k-points) on 16 vCPUs (AMD EPYC).", "r²SCAN single point (11 atoms, 480 k-points, spin-polarised): 62 s on 16 vCPUs (Intel Xeon).", "Together these used 42 vCPU-minutes."]}}